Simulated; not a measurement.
{"formula": "Y2RuIrGa", "space_group": "Imm2", "property": "orbital make-up of the electronic states", "method": {"name": "r²SCAN, with Löwdin's projections of the states", "program": "our DFT code", "known_error": "In our tests on 61 crystals, our DFT code and VASP agreed within 0.05 eV on a centre and 1 point on a share nine times in ten, but another choice of orbitals often changes a share by 10 to 60% of itself, and typically moves a centre by 0.1 eV, or by 0.3 for an early metal's d and 0.7 for a metal's p."}, "notes": ["Our DFT code projects the states on free atoms' orbitals, made orthogonal by Löwdin's method, and our own script averages over energy, so counts and shares are approximate.", "A shell's centre is the mean energy of the middle 80% of its filled states, over all its element's atoms, and its marks are the means around their 10% and 90% points. Its count includes its share of the bonds, so a formally empty shell has one too.", "Energies are from the Fermi level, and states are counted down to −12 eV, or −17 for Y 4d, Ga 4s and Ga 4p. A shell may have gaps between its marks, so its centre is a mean and needn't be a level. Weight in a distant band can pull a mark far out, and the centre too.", "Densities of states are of both spins, and are converged to about 5%, except beside narrow peaks and in dips. Those at the Fermi level are averaged over about 0.1 eV, so beside a steep edge they take in its tail.", "The rest of the states lies in shells that aren't named, such as most elements' outer s, or in no orbital, as between the atoms. Most metals' empty p shells aren't projected on, so their neighbours' counts and shares take in part of that weight.", "The d shell of Y is wide enough to take in part of the neighbours' states, so its weight in the filled states and at the Fermi level can be too high.", "These states are calculated without spin–orbit coupling, which would split Ir 5d."], "values": {"filled_shells": {"Y 4d": {"electrons_per_atom": 1.9, "centre_eV": -2.48, "lower_mark_eV": -5.1, "upper_mark_eV": -0.5}, "Ru 4d": {"electrons_per_atom": 7.5, "centre_eV": -1.97, "lower_mark_eV": -3.7, "upper_mark_eV": -0.7}, "Ir 5d": {"electrons_per_atom": 8.1, "centre_eV": -2.69, "lower_mark_eV": -3.9, "upper_mark_eV": -1.1}, "Ga 4s": {"electrons_per_atom": 1.2, "centre_eV": -7.07, "lower_mark_eV": -8.1, "upper_mark_eV": -2.7}, "Ga 4p": {"electrons_per_atom": 2.2, "centre_eV": -3.13, "lower_mark_eV": -4.9, "upper_mark_eV": -0.8}}, "states_at_the_fermi_level_per_eV_per_atom": 0.52, "mean_states_per_eV_per_atom_in_ranges_from_the_fermi_level": {"−1.5 to 0 eV": 0.73, "−0.3 to 0 eV": 0.55, "0 to 0.3 eV": 0.52, "0 to 1.5 eV": 0.71}, "shares_at_the_fermi_level_percent": {"Y 4d": 33, "Ru 4d": 26, "Ir 5d": 14, "Ga 4p": 13, "Ga 4s": 2, "the rest": 13}, "states_at_the_fermi_level_per_eV_per_atom_of_its_element": {"Y 4d": 0.42, "Ru 4d": 0.67, "Ir 5d": 0.36, "Ga 4s": 0.039, "Ga 4p": 0.34}}, "structure": {"cell": {"a": 4.057, "b": 8.454, "c": 5.833}, "sites": [["Y", "4d", 0, 0.2964, 0], ["Ru", "2a", 0, 0, 0.2679], ["Ir", "2a", 0, 0, 0.7301], ["Ga", "2b", 0, 0.5, 0.5065]], "relaxed_in": "r²SCAN", "starting_structure": "a calculated one from the Open Quantum Materials Database"}, "ground_state": {"method": "r²SCAN", "program": "our DFT code", "energy_above_hull_meV_per_atom": 0, "magnetic_order": "none"}, "notes_on_the_results": {"notes": ["Within 1.5 eV of the Fermi level the density of states, per eV and atom and averaged over about 0.1 eV, is highest (1.30) at the lower end of that range. Within 1.5 eV of the Fermi level it is lowest (0.50) at +0.25 eV."]}, "run_times": {"this_property": ["Our DFT code, r²SCAN single point with density of states (5 atoms, 11×11×11 k-mesh, 20×20×20 k-mesh for the density of states): 47 s on 16 vCPUs (AMD EPYC)."]}}